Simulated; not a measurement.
{"formula": "Ti2WFe5B2", "space_group": "P4/mbm", "property": "Mössbauer parameters", "of": {"nucleus": "57Fe"}, "method": {"name": "r²SCAN", "program": "dft", "known_error": "In our tests its isomer shifts missed 37 measured ones by 0.07 mm/s on average, and its splittings were typically a quarter off, but far more in FeSi, FeP and FeSe and where d orbitals are nearly degenerate."}, "notes": ["The parameters are for atoms at rest. Velocities are for the γ ray of 14.41 keV. The splitting has the sign of eQVzz, for the excited level's tabulated quadrupole moment Q of +160 mb (Stone, IAEA, INDC(NDS)-0833, 2021). A site's number counts its element's sites in the structure's order.", "The isomer shift is against α-iron, at room temperature, from the density at the nucleus by a straight line that is fitted to the measured shifts of 37 sites.", "Spin–orbit coupling is left out, which can move the gradients at and beside W. In our tests it moved some heavy elements' by next to nothing, and Bi's in Bi₂Se₃ by over half.", "The remaining notes are on the crystal's structure and ground state.", "r²SCAN puts the magnetic metals Cr, Fe and Co too low in energy beside many of their compounds, so one that has been made can seem unstable, most of all where that element is among its competing phases."], "values": {"sites": {"Fe1": {"isomer_shift_mm_per_s": -0.17, "quadrupole_splitting_mm_per_s": 1.08, "Vzz_1e21_V_per_m2": 6.29, "asymmetry": 0.43, "Vzz_axis": "along c"}, "Fe2": {"isomer_shift_mm_per_s": -0.16, "quadrupole_splitting_mm_per_s": 0.77, "Vzz_1e21_V_per_m2": 4.48, "asymmetry": 0.45, "Vzz_axis": "along c"}}, "mean_isomer_shift_mm_per_s": -0.16}, "structure": {"cell": {"a": 8.649, "c": 2.867}, "sites": [["Ti", "4g", 0.174, 0.674, 0], ["W", "2a", 0, 0, 0], ["Fe", "2c", 0, 0.5, 0.5], ["Fe", "8j", 0.0707, 0.2185, 0.5], ["B", "4g", 0.3802, 0.8802, 0]], "relaxed_in": "r²SCAN", "starting_structure": "a calculated one from the Alexandria database"}, "ground_state": {"method": "r²SCAN", "program": "dft", "energy_above_hull_meV_per_atom": 161, "magnetic_order": "none"}, "notes_on_the_results": {"notes": ["By Löwdin's projections, Fe1's d orbitals hold 6.93 electrons, and dxy + dx²−y² − (dxz + dyz)/2 − dz² is +0.14, with z along the axis of Vzz; Fe2's d orbitals hold 6.93 electrons, and dxy + dx²−y² − (dxz + dyz)/2 − dz² is +0.10, with z along the axis of Vzz. These counts move charge from anions to cations, so they compare only between sites with like neighbours, and to about 0.03 electron. A positive imbalance makes Vzz more positive, but uneven p orbitals, which aren't counted, often outweigh it."]}, "run_times": {"this_property": ["r²SCAN single point with electric field gradients (20 atoms, 864 k-points): 24 s on 16 vCPUs (AMD EPYC).", "r²SCAN single point with electric field gradients (20 atoms, 384 k-points): 42 s on 4 vCPUs (AMD EPYC).", "r²SCAN single point (20 atoms, 384 k-points): 65 s on 4 vCPUs (AMD EPYC).", "Together these used 14 vCPU-minutes."]}}